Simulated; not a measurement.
{"formula": "Hf(Se2O5)(SeO4)", "space_group": "Cc", "property": "Bader charges", "method": {"name": "r²SCAN, with Bader's analysis of the density", "program": "our DFT code", "known_error": "In our tests on over 100 crystals, our DFT code's and VASP's mean charges of an element differed by 0.01 e in the median, and by about 0.3 e at most, in perchlorates, where our DFT code's match a calculation with all the electrons."}, "notes": ["Sites are numbered by element in the order of the structure's list, and are given only where an element's atoms differ by 0.05 e or more.", "A Bader charge is not an oxidation state: in a salt it's usually smaller, and in an alloy it also counts how the atoms share the space.", "Our own script averages the atoms' charges, and gives any maximum of the density on a bond between two like atoms of a non-metal or metalloid to those atoms.", "The values leave out spin–orbit coupling.", "The remaining notes are on the crystal's structure and ground state.", "The gap in r²SCAN is typically 20 to 30% too narrow, by our tests."], "values": {"mean_charges_e": {"Hf": 2.82, "Se": 2.47, "O": -1.14}, "charges_of_unlike_sites_e": {"Se1": 3.01, "Se2": 2.19, "Se3": 2.2, "O1": -1.17, "O2": -1.19, "O3": -1.18, "O4": -1.05, "O5": -1.11, "O6": -1.02, "O7": -1.17, "O8": -1.18, "O9": -1.15}, "mean_basin_volumes_Å3": {"Hf": 10.1, "Se": 13.1, "O": 16.6}}, "structure": {"cell": {"a": 13.9, "b": 6.809, "c": 10.064, "beta": 119.7}, "sites": [["Hf", "4a", 0, 0.1999, 0], ["Se", "4a", 0.1212, 0.4857, 0.8126], ["Se", "4a", 0.2649, 0.0039, 0.2997], ["Se", "4a", 0.3475, 0.393, 0.7044], ["O", "4a", 0.0416, 0.4636, 0.1261], ["O", "4a", 0.049, 0.327, 0.8553], ["O", "4a", 0.1513, 0.0713, 0.1373], ["O", "4a", 0.1516, 0.3166, 0.4139], ["O", "4a", 0.2291, 0.3655, 0.8347], ["O", "4a", 0.3367, 0.1293, 0.718], ["O", "4a", 0.3434, 0.2042, 0.3321], ["O", "4a", 0.4278, 0.3781, 0.6239], ["O", "4a", 0.449, 0.4395, 0.8841]], "relaxed_in": "r²SCAN", "starting_structure": "a calculated one from the Alexandria database"}, "ground_state": {"method": "r²SCAN", "program": "our DFT code", "energy_above_hull_meV_per_atom": 28, "magnetic_order": "none"}, "notes_on_the_results": {"notes": ["The basins leave out 4% of the cell, where the density is under 0.001 electrons per bohr³."]}, "run_times": {"this_property": ["Our DFT code, r²SCAN single point with Bader charges (26 atoms, 108 k-points): 29 s on 16 vCPUs (AMD EPYC)."]}}